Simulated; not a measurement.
{"formula": "IrO2", "space_group": "P4_2/mnm", "property": "relaxed structure and ground state", "method": {"name": "vdW-DF-cx", "program": "VASP 6.6.1", "in_general": "The crystal is relaxed with density functional theory in VASP, a plane-wave PAW code, using vdW-DF-cx, a nonlocal van der Waals functional, with spin. DFT starts from a learned potential's guess (PET-MAD or PET-OMat) where that lies near the starting structure, and from the starting structure too where the guess goes far. A few collinear magnetic orders are tried wherever a moment survives, and the relaxation keeps the starting symmetry unless such an order lowers it. All this is at 0 K, for perfectly ordered crystals, without zero-point energy, spin–orbit coupling or a Hubbard U. VASP gives the energies, forces and stresses, and our own optimiser moves the atoms and the cell, with the stress corrected for the finite cutoff."}, "structure": {"cell": {"a": 4.482, "c": 3.166}, "sites": [["Ir", "2a", 0, 0, 0], ["O", "4f", 0.3088, 0.3088, 0]], "relaxed_in": "vdW-DF-cx", "starting_structure": "a measured one from the Crystallography Open Database", "before_relaxation": {"space_group": "P4_2/mnm", "cell": {"a": 4.505, "c": 3.159}, "sites": [["Ir", "2a", 0, 0, 0], ["O", "4f", 0.3077, 0.3077, 0]]}}, "values": {"volume_Å3_per_atom": 10.6, "density_g_per_cm3": 11.7, "formation_energy_eV_per_atom": -0.888, "band_gap_eV": 0.0, "magnetic_order": "none"}, "measured": ["Measured at an unlisted temperature: a = 4.505 Å and c = 3.159 Å (Bolzan et al., Acta Crystallographica B, 1997; COD 2101854). The relaxed volume is 0.8% smaller. In the measured cell, the relaxed fractional coordinates put every atom within 0.01 Å of its measured place."], "notes_on_the_results": {"notes": ["Relaxed IrO₂: space group P4_2/mnm, 6 atoms in the primitive cell, 10.60 Å³ per atom, 11.70 g/cm³", "Neighbours: Ir has 6 O (2 at 1.96 and 4 at 1.99 Å) [IrO₆ octahedron, angles 75 to 105°]. O has 3 Ir (1 at 1.96 and 2 at 1.99 Å). The shortest Ir–Ir distance is 3.17 Å.", "Formation energy: −0.888 eV per atom, from fcc Ir (space group Fm-3m) and O₂ molecules.", "Magnetism: no moments. No lower state came from starting with parallel or opposed spins.", "Band gap (vdW-DF-cx): none, so it is a metal. The density of states at the Fermi level, averaged over about 0.1 eV, is 0.47 per eV per atom."]}, "run_times": {"this_calculation": ["VASP, vdW-DF-cx single point, 10 runs: from 15 s (6 atoms, 200 k-points, light settings) to 3.1 min (12 atoms, 96 k-points, spin-polarised, light settings) on 16 vCPUs, summing to 9.2 min.", "The learned potential PET-OMat, finite-difference Hessian to precondition DFT's relaxation (6 atoms): 10 s on 4 vCPUs (AMD EPYC).", "VASP, vdW-DF-cx relaxation (6 atoms, 300 k-points, 3 steps): 57 s on 16 vCPUs (AMD EPYC).", "VASP, vdW-DF-cx single point with band energies (6 atoms, 648 k-points, bands at 183 k-points): 55 s on 16 vCPUs (Intel Xeon).", "Together these used 3.0 vCPU-hours."]}}